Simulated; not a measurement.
{"film": "amorphous InGaZnO₄", "defect": "two H in an oxygen vacancy", "method": "Plane-wave PAW DFT in VASP 6.6.1, with the potentials In_d, Ga_d_GW, Zn, O and H, at 450 eV, in a periodic amorphous cell of about 72 metal atoms, made self-consistent at the one k-point (¼, ¼, ¼). Each run begins with a rough one in PBEsol, which in a charged cell gives a BRMIX warning, as it starts from neutral atoms. Every run is a single point at a structure that r²SCAN relaxed in our DFT code, in a cell that a learned potential had quenched. A defect's structure is a minimum from a search about one site. It needn't be the lowest there, nor its charge the stable one. The cell has one defect for about 100 O, and a uniform background cancels any charge. Its O are matched to the perfect film's by the least movement, which also names any vacant site, and a distance from the defect is from the nearest of that site and its H. r²SCAN and LAK are meta-GGAs, and HSE06 is a screened hybrid. A shift is a core electron's binding energy, as XPS sees it, less its element's mean in the perfect cell. An initial-state shift has no hole, and is that of the depth of r²SCAN's 1s level, for the metals too. A shift with the hole comes from the cost in total energy of taking an electron from one atom's O 1s, In 3d, Ga 2p or Zn 2p shell and out of the cell, while the valence electrons relax, without spin, and the atoms and the other core electrons are held. That cost less the 1s level's depth is set against its mean over eight O, or two atoms of that metal, drawn at random from the perfect cell, and the difference is added to the initial-state shift. A defect's cell is aligned with the perfect one on the levels of the half of the atoms that lie furthest from the defect. The atoms described are any hydroxyl's O, the nearest metal to any H on metal and, where electrons are trapped, the nearby metal or pair of metals whose spheres gain most s electrons in r²SCAN. Beside an H, those must also match the metals that hold the electrons in our DFT code. If that leaves no O or no metal, the most changed one is added, which is that within 4 Å whose 1s level the defect moves most, up or down. In, Ga and Zn count as bonded to O within 2.65, 2.35 and 2.5 Å, and to H within 2.45, 2.2 and 2.25, and H to O within 1.3.", "film's_making": "The film is modelled by 8 cubic, periodic and stoichiometric cells of 168 atoms, with no surface and no hydrogen of their own. A learned potential cooled each from a melt, at 10 K/ps from 1,900 to 700 K, at no pressure. r²SCAN relaxed the cells to zero pressure, though a cube keeps a shear stress of about 1 GPa, and aged them: it put a vacancy (neutral, and +2) or a proton at each O, or a hydride beside each metal atom, relaxed, undid that and relaxed again, and kept any form that was over 0.04 eV lower with no O–O or metal–metal bond. A wider search can still find lower ones. A sputtered or ALD film isn't made so, and its structure may differ.", "known_errors": "An initial-state shift can have the wrong sign beside a defect: in our first 450 or so defects, r²SCAN's hole added 0.4 to 1.0 eV at a hydroxyl, and took 0.3 to 1.0 eV from a metal with trapped electrons, 0.2 ± 0.1 from a hydride's metal and 0.1 ± 0.2 from an O beside a vacancy. Beside a charged defect that was alone, with no free carriers, the shifts would be roughly 0.2 eV higher for each positive charge and lower for each negative one, which can be 100% of them, and that isn't added. The few drawn atoms leave the zero of the shifts with a hole unsure by about 0.04 eV, or 8% of a shift of 0.5 eV. In five defects' cells, a cutoff of 600 eV or four k-points moved r²SCAN's shifts by at most 0.01 eV, or 2% of their mean size. Between gases, such shifts were within about 5% of those of PySCF with all electrons, though each metal had only two or three gases. No larger cell was tried, and no second code has repeated a film.", "lab_check": "Against hydroxyls' measured O 1s shifts in eight crystalline hydroxides and oxyhydroxides, r²SCAN's were 14% (0.16 eV) off on average, mostly too small, which passes our bar of 25%. LAK's and HSE06's were 12% off. In amorphous InGaZnO₄, ZnGa₂O₄ and ZnAl₂O₄, seven separations of O 1s from a metal's line, less the same in that metal's own oxide, were 92% (0.23 eV) off in r²SCAN, which misses that bar, though the sources themselves scatter by 0.1 to 0.3 eV. The shifts of metal–metal bonds in GaSe and InSe had the right sign and were 33% too small, but are too few for a test. No shift at a vacancy or a hydride was checked.", "series": "XPS shifts: pairs of H in oxygen vacancies in amorphous InGaZnO₄", "cell": {"name": "cell 7, site 117", "atoms_with_no_defect": "In24 Ga24 Zn24 O96", "side_Å": 12.85, "film's_density_g/cm³": 5.84}, "charge": "0", "hydrogen_is": "two H on metals", "metals_about_the_vacant_site_in_the_perfect_film": "InGaZn", "atoms_within_4_Å_of_the_defect_or_described_below,_by_their_numbers_in_this_cell,_xyz_in_Å": "the vacant site: 0.13 -0.25 -0.25; H 167: 0.00 0.00 0.00; H 168: -0.72 -2.30 0.01; Ga 42: -0.06 -0.21 1.58; Zn 69: -0.42 -2.62 -1.56; Ga 44: -0.43 -3.54 1.33; Zn 68: 1.91 -0.28 -1.46; In 2: -1.00 1.57 -1.15; O 133: 0.21 0.59 -2.48; O 134: -1.69 -4.65 0.20; O 79: 0.33 -1.89 2.32; O 109: -2.15 -3.00 2.19; O 88: 1.16 0.93 2.30; O 117: 1.23 -4.17 0.62; O 103: -1.70 0.38 2.23; O 154: 1.48 -2.21 -1.86; O 89: -1.68 -1.73 -2.75; O 82: 3.03 0.51 -0.09; O 96: -2.93 0.73 -0.64; O 87: -1.15 2.87 0.46; In 8: -3.53 -3.83 0.65; Ga 46: 2.12 -3.65 -0.87; O 160: -0.50 -4.34 -2.58; O 126: -4.13 -1.84 0.05; Ga 37: 2.77 1.34 1.52; In 6: -3.48 -1.06 -1.76; Zn 64: -0.61 -0.55 -3.92; O 107: -0.26 -4.97 2.68; O 131: 1.13 3.48 -1.09; In 12: -2.50 -1.31 3.31; O 155: 2.62 -0.09 -3.29", "about_this_form": ["The film doesn't go back once this defect is undone, so its changes include a lasting rearrangement."], "atoms": [{"line": "O 1s of atom 134", "is": "the most changed O within 4 Å", "neighbours_(and_how_many_O_each_metal_has)": "Ga at 2.02 Å (5 O), In at 2.06 Å (5 O), In at 2.12 Å (5 O), Zn at 2.40 Å (5 O)", "from_the_defect_Å": 2.55, "in_the_perfect_film": "Ga at 2.04 Å (5 O), Zn at 2.09 Å (4 O), In at 2.19 Å (5 O), In at 2.25 Å (6 O)", "moved_from_there_Å": 0.9, "initial-state_shift_in_r²SCAN_eV": -0.3, "of_which_the_change_from_the_perfect_film_eV": -1.1, "shift_with_the_hole_eV": {"r²SCAN": -0.56, "LAK": -0.57, "HSE06": -0.55}}, {"line": "Ga 2p of atom 42", "is": "the nearest metal to an H on metal", "neighbours": "O at 1.82, 1.86 and 1.87 Å; H at 1.60 Å; nearest metal Ga at 3.14 Å", "from_the_defect_Å": 1.6, "in_the_perfect_film": "O at 1.81, 1.82, 1.86 and 1.88 Å; nearest metal Ga at 3.15 Å", "moved_from_there_Å": 0.1, "initial-state_shift_in_r²SCAN_eV": 0.41, "of_which_the_change_from_the_perfect_film_eV": 0.33, "shift_with_the_hole_eV": {"r²SCAN": 0.27, "LAK": 0.28, "HSE06": 0.27}}, {"line": "Zn 2p of atom 69", "is": "the nearest metal to an H on metal", "neighbours": "O at 1.95, 1.97 and 2.00 Å; H at 1.63 Å; nearest metal Ga at 2.83 Å", "from_the_defect_Å": 1.63, "in_the_perfect_film": "O at 1.93, 1.93, 2.03 and 2.09 Å; nearest metal Ga at 2.88 Å", "moved_from_there_Å": 0.1, "initial-state_shift_in_r²SCAN_eV": 0.57, "of_which_the_change_from_the_perfect_film_eV": 0.12, "shift_with_the_hole_eV": {"r²SCAN": 0.2, "LAK": 0.17, "HSE06": 0.19}}], "other_atoms_within_4_Å": {"columns": "the atom (and its neighbours), its distance from the defect in Å, its initial-state shift in r²SCAN, and the change in that from the perfect film, in eV", "rows": ["Ga 44 (5 O and 1 H, was 5 O) 1.84 0.12 -0.36", "Zn 68 (4 O) 2.16 0.24 0.45", "In 2 (4 O and 1 H, was 5 O) 2.19 0.86 0.48", "O 133 (InZn3, was InZn2) 2.38 0.44 0.75", "O 79 (Ga3) 2.57 0.46 -0.28", "O 109 (In2GaZn) 2.70 0.07 -0.31", "O 88 (Ga2Zn) 2.74 0.06 0.07", "O 117 (InGa2) 2.77 -0.18 -0.21", "O 103 (In2Ga) 2.83 0.41 -0.02", "O 154 (GaZn3) 2.87 0.18 -0.09", "O 89 (In2Zn2) 2.97 0.42 -0.02", "O 82 (GaZn2) 3.01 -0.14 0.31", "O 96 (In3Zn) 3.09 0.62 0.35", "O 87 (In2Ga) 3.13 0.30 0.04", "In 8 (5 O) 3.26 -0.18 -0.58", "Ga 46 (4 O) 3.27 -0.36 -0.10", "O 160 (In2GaZn) 3.31 0.17 -0.08", "O 126 (In2Zn, was In3) 3.43 -0.13 -0.10", "Ga 37 (4 O) 3.43 -0.30 0.17", "In 6 (5 O) 3.50 0.15 0.18", "Zn 64 (4 O) 3.76 0.23 0.21", "O 107 (In2GaZn) 3.80 -0.14 -0.35", "O 131 (InGaZn, was In2GaZn) 3.82 -0.36 -0.27", "In 12 (5 O) 3.88 0.27 -0.12", "O 155 (InZn3) 3.94 -0.31 0.16"]}, "initial-state_shifts_in_r²SCAN_of_the_cell's_95_O": {"mean_change_from_the_perfect_film_of_the_17_within_4_Å_eV": -0.07, "greatest_eV": {"here": 0.93, "at_the_same_sites_in_the_perfect_film": 0.81}, "number_over_+0.8_eV": {"here": 1, "at_the_same_sites_in_the_perfect_film": 1}}, "mean_seconds_for_one_hole_on_16_vCPUs,_with_the_last_two_starting_from_r²SCAN's_orbitals": {"the start in PBEsol": 204, "r²SCAN": 375, "LAK": 454, "HSE06": 2357}, "run_times": ["r²SCAN ground state, with core levels and field gradients, in VASP, 2 runs (168 to 169 atoms): 535 to 541 s each on 16 vCPUs (AMD EPYC, Intel Xeon).", "single points with a core hole in r²SCAN, then LAK, then HSE06, in VASP, 3 runs (169 atoms): 2,929 to 4,155 s each on 16 vCPUs (Intel Xeon).", "LAK ground state, with core levels and field gradients, in VASP (169 atoms): 872 s on 16 vCPUs (AMD EPYC).", "HSE06 ground state, with core levels and field gradients, in VASP (169 atoms): 3,929 s on 16 vCPUs (Intel Xeon)."]}